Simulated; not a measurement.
{"formula": "BaFe12O19", "space_group": "P6_3/mmc", "property": "the optical frequencies, with the atoms that move in each", "method": {"name": "lattice dynamics at Γ, starting from the crystal as relaxed in RPBE", "program": "our DFT code", "run_in": "RPBE", "as_run": ["Our DFT code calculated the vibrations at Γ by perturbation theory in RPBE, for the relaxed crystal, in its magnetic order."], "in_general": "The harmonic frequencies at the zone centre of the primitive cell are calculated in the ground state's own method and magnetic order, for a metal or an insulator. They leave out the longitudinal shift, anharmonicity and the rest of the zone, so they can't show that a crystal is stable. Against 15 or more crystals' measurements, r²SCAN's and HSE06's highest frequency was typically 2 or 3% off, more if soft. Our DFT code gives the force constants, or VASP the forces on displaced atoms, from which our own scripts take them. The scripts impose the crystal's symmetry and the acoustic sum rule, and find the modes.", "caveats": ["An imaginary frequency means that in RPBE the crystal would distort along that vibration."]}, "notes": ["Our DFT code calculated the vibrations at Γ by perturbation theory in RPBE, for the relaxed crystal, in its magnetic order."], "caution": "Some of these results are doubtful; see the notes after them.", "values": {"lowest_optical_vibration_at_Γ_in_cm⁻¹": -81, "highest_vibration_at_Γ_without_the_longitudinal_shift_in_cm⁻¹": 590}, "structure": {"cell": {"a": 5.948, "c": 23.62}, "sites": [["Ba", "2c", "1/3", "2/3", 0.25], ["Fe", "2a", 0, 0, 0], ["Fe", "2b", 0, 0, 0.25], ["Fe", "4f", "1/3", "2/3", 0.5259], ["Fe", "4f", "1/3", "2/3", 0.6897], ["Fe", "12k", 0.1692, 0.3384, 0.108], ["O", "4e", 0, 0, 0.1501], ["O", "4f", "1/3", "2/3", 0.0551], ["O", "6h", 0.8186, 0.6372, 0.25], ["O", "12k", 0.1588, 0.3176, 0.5514], ["O", "12k", 0.4999, -0.0002, 0.1499]], "relaxed_in": "RPBE", "starting_structure": "a measured one from the Crystallography Open Database"}, "notes_on_the_results": {"notes": ["Optical vibrations at Γ in cm⁻¹, each with the element that has the largest share of its kinetic energy: 81i (92% Fe), 68i (93% Fe), 37 (×2, 71% Fe), 44 (×2, 50% Fe), 68 (×2, 79% Fe), 76 (×2, 66% Ba), 77 (93% Fe), 79 (94% Fe), 80 (95% Fe), 81 (69% Fe), 81 (96% Fe), 83 (83% Ba), 88 (×2, 58% Ba), 95 (83% Ba), 101 (×2, 87% Fe), 104 (×2, 76% Fe), 121 (70% Fe), 133 (×2, 88% Fe), 134 (×2, 91% Fe), 135 (×2, 86% Fe), 140 (×2, 95% Fe), 146 (×2, 92% Fe), 146 (×2, 92% Fe), 148 (×2, 75% Fe), 149 (×2, 73% Fe), 166 (87% Fe), 169 (75% Fe), 171 (98% O), 171 (98% O), 178 (×2, 67% Fe), 182 (×2, 65% Fe), 183 (93% Fe), 186 (×2, 70% Fe), 191 (87% Fe), 191 (86% Fe), 196 (82% Fe), 206 (×2, 53% Fe), 213 (×2, 75% Fe), 214 (×2, 63% O), 216 (×2, 82% O), 217 (×2, 85% O), 218 (×2, 61% O), 227 (98% O), 227 (98% O), 230 (78% Fe), 233 (×2, 71% O), 237 (×2, 89% O), 237 (×2, 86% O), 247 (×2, 74% O), 251 (59% O), 255 (×2, 62% Fe), 256 (86% Fe), 267 (99% O), 267 (99% O), 269 (×2, 54% Fe), 271 (79% Fe), 283 (×2, 63% Fe), 290 (81% Fe), 291 (51% Fe), 293 (68% Fe), 298 (70% Fe), 300 (×2, 85% O), 302 (×2, 69% O), 303 (×2, 82% O), 305 (×2, 71% O), 306 (×2, 76% Fe), 309 (50% O), 312 (×2, 78% Fe), 314 (60% Fe), 323 (×2, 82% O), 326 (×2, 86% O), 332 (×2, 95% O), 338 (×2, 93% O), 344 (81% O), 346 (×2, 90% O), 347 (×2, 91% O), 347 (×2, 91% O), 347 (×2, 90% O), 352 (97% O), 353 (72% O), 353 (97% O), 355 (97% O), 355 (97% O), 364 (78% O), 369 (69% O), 388 (54% O), 390 (68% O), 394 (×2, 89% O), 394 (×2, 88% O), 396 (×2, 83% O), 397 (×2, 84% O), 401 (56% O), 404 (64% O), 413 (81% O), 425 (81% O), 435 (80% O), 438 (92% O), 445 (90% O), 455 (×2, 90% O), 456 (×2, 95% O), 458 (×2, 90% O), 460 (×2, 96% O), 473 (×2, 87% O), 475 (×2, 86% O), 479 (×2, 87% O), 480 (×2, 88% O), 492 (87% O), 502 (×2, 85% O), 505 (×2, 83% O), 509 (85% O), 510 (85% O), 511 (85% O), 519 (×2, 96% O), 521 (×2, 88% O), 523 (×2, 96% O), 523 (×2, 90% O), 556 (96% O), 557 (97% O), 563 (93% O), 563 (93% O), 570 (98% O), 571 (97% O), 574 (98% O), 575 (99% O), 590 (99% O), 590 (99% O). In a polar crystal these are the transverse frequencies.", "An imaginary frequency means that in RPBE the crystal would distort along that vibration. Moving the atoms along the vibration at 81i cm⁻¹ would lower the space group to P6_3mc.", "By site, the lowest vibration's kinetic energy is 90% Fe2.", "With an imaginary vibration, no element's frequency in step with its copies is given, nor the root mean square of all."]}, "run_times": {"this_calculation": ["Our DFT code, RPBE DFPT Γ-point phonons with their ground state (64 atoms, 98 k-points, spin-polarised): 6.5 h on 32 vCPUs (AMD EPYC)."]}}